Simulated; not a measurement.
{"formula": "WO(AsO4)", "space_group": "C2/c", "property": "altermagnetism and spin splitting", "method": {"name": "r²SCAN+U (U = 3 eV on W)", "program": "dft", "known_error": "Its classing of a given order agreed with a second analysis for all 137 antiferromagnets in our tests, and r²SCAN overstated the largest splitting by 40% in the one metal that we set against photoemission (Yang et al., arXiv:2405.12575)."}, "notes": ["These values belong to the calculated collinear order, which may well not be the real one, and another order would have others.", "The remaining notes are on the crystal's structure and ground state.", "The gap in r²SCAN+U may be too narrow, but a U on Mo or W can also open a gap in a crystal that is really a metal.", "The magnetic orders were compared without spin–orbit coupling, which is strong on W, and can change which is lowest.", "r²SCAN+U can choose the wrong magnetic order, or give one to a crystal that really has none.", "A U can give moments to a compound with one d electron that really has none, as it does the metal SrVO₃, and VO₂, whose ions really pair."], "values": {"is_altermagnet": true, "largest_spin_moment_within_a_sphere_μB": 0.43, "wave_type": "d", "mean_splitting_in_the_top_1_eV_of_filled_states_eV": 0.175, "mean_splitting_in_the_bottom_1_eV_of_empty_states_eV": 0.027, "largest_splitting_in_those_filled_states_eV": 0.48, "is_clearly_below_other_sorts_of_order": false, "best_other_order_less_best_altermagnet_meV_per_magnetic_atom": null}, "structure": {"cell": {"a": 7.655, "b": 7.488, "c": 7.416, "beta": 120.37}, "sites": [["W", "4a", 0, 0, 0], ["As", "4e", 0, 0.3862, 0.25], ["O", "4e", 0, 0.9478, 0.25], ["O", "8f", 0.0261, 0.259, 0.4499], ["O", "8f", 0.1996, 0.4749, 0.8403]], "relaxed_in": "r²SCAN+U (U = 3 eV on W)", "starting_structure": "a calculated one from the Alexandria database"}, "ground_state": {"method": "r²SCAN+U", "program": "dft", "energy_above_hull_meV_per_atom": 88, "magnetic_order": "antiferromagnetic"}, "notes_on_the_results": {"notes": ["In the calculated order, spins are opposed in all of the W–W pairs at 3.71 Å and in all at 5.30 Å. The real crystal's pattern can be another.", "It is an altermagnet, of d-wave type. No translation or inversion takes one spin's atoms to the other's, but a twofold rotation does. So the two spins' bands are split, with a sign that changes across two surfaces through Γ. Of the orders that were searched, the best that isn't an altermagnet came out no higher than it. That compares the best order of each sort on the structure and k-points of the search's rougher runs, and so leaves out what each gains by relaxing. An order that alternates from cell to cell is no altermagnet. For each of the 5 distinct ways to double the cell, the one that is most like this order was also run, with no atom moved from this order's own relaxed structure. The lowest of those, which alternates across the (001) planes, lies 2 meV per W higher.", "The splittings leave out spin–orbit coupling, and are between each band and the same band of the other spin at its k-point. A mean splitting is over a mesh of 1,009 k-points that is skewed to keep off the planes where symmetry allows no splitting. The largest splitting found in the top 1 eV of the filled states is 0.48 eV, between −0.51 and −0.03 eV from the valence top, at the zone-boundary point k = (0.5, 0.5, 0). Bands are paired in order of energy, which understates a splitting where they cross. Here k is in the reciprocal axes of the conventional cell. Spin–orbit coupling can quench or turn the moments of W, so the real order is unsure."]}, "run_times": {"this_property": ["r²SCAN+U single point with band energies (14 atoms, 200 k-points, bands at 504 k-points, spin-polarised): 41 s on 16 vCPUs (AMD EPYC).", "r²SCAN+U single point, 6 runs (spin-polarised): from 13 s (14 atoms, 128 k-points) to 32 s (28 atoms, 64 k-points) on 16 vCPUs (AMD EPYC), summing to 2.2 min.", "Together these used 47 vCPU-minutes."]}}